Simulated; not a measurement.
{"fragment": "CH2C", "formula": "C2H2", "face": "C49-TiSi₂(021)", "about": "Part of a network of reactions for the thermal atomic layer deposition of TiSi2 on itself. The slab was cut from the crystal at rev-vdW-DF2's lattice (a = 3.537, b = 13.585, c = 3.572 Å), and is 8.6 Å thick, with its lowest 56% of atoms held and Si outermost. In rev-vdW-DF2 it had the lowest surface energy, by only 0.1%, of 34 endings of 9 low-index faces that aren't polar, each in its smallest cell, at chemical potentials midway between those of the film's equilibria with its two neighbouring solids. In rev-vdW-DF2's tests of this slab with Cl, CO and an adatom, a finer k-mesh than the energies' moved an energy of adsorption by up to 0.010 eV (0.7%), a wider cell (where the site was the same) by 0.01 eV (0.8%), and more held layers by 0.04 eV (3.3%), where the percentages are of those energies' mean size. By rev-vdW-DF2's static energies this ending would take up more Si even at the film's Si-poor limit, so a lone fragment here binds to a face that would probably be partly covered. The solid TiSi2 of a cycle's reactions is the usual form, against which this one's static energy is -0.015 eV an atom in rev-vdW-DF2. The film is taken to be this form of the crystal, though it may grow in another, or be amorphous.", "method": "Plane-wave PAW DFT. rev-vdW-DF2 made the structures and vibrations, from starts that learned potentials proposed, and r²SCAN+rVV10, optB88-vdW and RPBE are single points on those structures. optB88-vdW is close kin to rev-vdW-DF2, so their agreement shows little, and RPBE has no dispersion, so it binds large fragments too weakly. A star marks what is adsorbed. Each fragment is alone in its cell on a clean face, where a film that grows is crowded and rough. Energies are electronic, with no zero-point energy unless they say so. The slab is Ti30Si60, with its lowest 50 atoms held, in a cell of 1.36 nm² by 25 Å, with a dipole correction. Its k-mesh is 2×2 shifted for structures and 3×3 for energies, which are extrapolated from a Gaussian smearing of 0.2 eV. Each energy had a search for lower electronic states. rev-vdW-DF2's also tested for a magnet, and the other methods have spin only where it found one. Free molecules and solids were relaxed in rev-vdW-DF2 too, in cells and meshes of their own, and each method has one cutoff for them and the slab. Atoms count as bonded within 1.22 times the sum of their covalent radii plus 0.1 Å, and hollows of different stacking aren't told apart. Wavenumbers are with the slab held still, so by the reduced mass the stretch of a bond to one of its atoms is too low, by up to about half where that atom is much the lighter.", "search": "The learned potential PET-MAD relaxed 40 starts, which were made by docking it at random sites. It then tried 16 changes to the lowest. Another learned potential relaxed 96 more starts. DFT relaxed 5 of the proposed structures.", "known_errors": ["Against 9 binding energies of H, O and small molecules on Ru, Rh and Ir, derived from measurements, the mean absolute error was 0.33 eV (29% of the mean size) in rev-vdW-DF2, 0.49 (43%) in r²SCAN+rVV10, 0.33 (29%) in optB88-vdW and 0.29 (25%) in RPBE. In rev-vdW-DF2, all of them were too strong. RPBE's error is mostly that of NH₃ and two alkanes, which it binds too weakly or not at all. In rev-vdW-DF2, 7 differences between them of over 0.2 eV (0.61 on average) were 25% off, and 100% had the right sign. So rev-vdW-DF2 missed our pass mark (0.2 eV and 25%, with differences under 50% off and 85% right in sign). Trends between faces are barely tested. No measured case had a halogen, a precursor or a large ligand, or was on Mo or a compound.", "A random 75 early fragments were searched again, about three times as hard and from another seed. In rev-vdW-DF2 that found a state over 0.1 eV lower (3% of a mean formation energy) in 6 of them, by at most 0.8 eV. The larger ones among them had had about 50 to 65 starts on PET-MAD, where later ones have 112."], "formation_energy_eV": {"reaction": "2 CH4(g) → CH2C* + 3 H2(g)", "rev-vdW-DF2": 2.17, "r²SCAN+rVV10": 2.38, "optB88-vdW": 2.17, "RPBE": 2.81, "range": "0.64 eV, 27% of their mean size (0.21 eV without RPBE)", "signs": "agree"}, "in_rev-vdW-DF2": {"bonded": "C to 2 Si and 2 Ti; C to 1 Si", "bonds_to_the_slab_Å": {"C1–Si(s)": [1.84, 1.98], "C1–Ti(s)": [2.28, 2.28], "C2–Si(s)": [1.91]}, "own_bonds_Å": {"C1–C2": 1.51, "C2–H3": 1.1, "C2–H4": 1.1}, "bader_charge_e": -2.15, "bader_charges_e": {"C1": -1.68, "C2": -0.53, "H3": 0.03, "H4": 0.03}, "work_function_eV": {"clean": 4.95, "with_it": 4.78}, "d_band_centre_of_the_bonded_atoms_when_clean_eV": 1.01, "largest_move_of_a_slab_atom_Å": 0.24, "poses_and_their_eV_above_it_on_the_structures_mesh": [["C to 2 Si and 2 Ti; C to 1 Si", 0.0], ["C to 1 Si and 2 Ti; C to 1 Si and 1 Ti", 0.05], ["C to 2 Si and 2 Ti; C to 1 Si", 0.09], ["C to 2 Si and 2 Ti; C to 1 Si", 0.13], ["C to 2 Si and 2 Ti; C to 1 Ti", 0.2]], "structure_Å": "C1 0.00 0.00 0.25; C2 -0.44 -0.51 1.60; H3 -1.08 0.15 2.20; H4 0.31 -1.05 2.20; Ti(s) -1.46 0.93 -1.23; Ti(s) 1.13 -1.32 -1.23; Si(s) 1.17 1.34 -0.21; Si(s) -1.29 -1.49 0.20"}, "run_times": ["a search for a fragment's poses with the learned potential PET-MAD (94 atoms): 206 s on 16 vCPUs (Intel Xeon).", "relaxations with a learned potential, and not DFT (94 atoms): 21 s on one shared H100.", "rev-vdW-DF2 relaxation of a slab, 6 runs (90 to 94 atoms): 52 to 162 s each on 16 vCPUs (AMD EPYC, Intel Xeon).", "rev-vdW-DF2 single point on a slab, with a search for lower electronic states, 4 runs (90 to 94 atoms): 31 to 829 s each on 16 vCPUs (AMD EPYC, Intel Xeon).", "r²SCAN+rVV10 single point on a slab, with a search for lower electronic states, 2 runs (90 to 94 atoms): 119 to 314 s each on 16 vCPUs (AMD EPYC, Intel Xeon).", "optB88-vdW single point on a slab, with a search for lower electronic states, 2 runs (90 to 94 atoms): 33 to 78 s each on 16 vCPUs (AMD EPYC, Intel Xeon).", "RPBE single point on a slab, with a search for lower electronic states, 2 runs (90 to 94 atoms): 37 to 44 s each on 16 vCPUs (AMD EPYC).", "rev-vdW-DF2 force constants of an adsorbate by finite differences in the DFT code (94 atoms): 717 s on 16 vCPUs (Intel Xeon)."]}